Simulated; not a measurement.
{"formula": "LiTa3O8", "space_group": "C2/c", "property": "point defect", "of": {"defect": "Ce on Li's site"}, "method": {"name": "r²SCAN supercell at one k-point, searched from several starting structures in PBEsol, corrected for its size, and set against HSE06's band edges", "program": "VASP 6.6.1, with our DFT code for the band edges and the permittivity, and pydefect 0.10.1 for the correction", "known_error": "Levels of a 4f shell weren't checked against measurement, but in r²SCAN Eu's lay 1.1 and 2.9 eV nearer the valence band, in two crystals, than an empirical model of spectra puts them; formation energies were 0.5 eV off for Schottky and Frenkel pairs, nearly all in halides, and a like calculation of neutral oxygen vacancies was 0.8 eV off."}, "notes": ["Charges from +3 to +1 were calculated, in a supercell of 96 atoms whose images lie 10.1 Å apart. There, at one mean-value k-point, away from Γ, VASP relaxed eleven defect structures with PBEsol, and then, with r²SCAN, the best at each charge that the defect held. A relaxation stops, often at its first step in the second functional, once it is predicted to gain under 4 meV more in the first or 8 meV in the second, and that gain is counted. One that runs out of steps may have up to 50 meV left. The size correction (after Kumagai and Oba) uses a static permittivity of 24 to 30 by axis.", "Where Ce has a partly filled d or f shell, its levels are less sure, since r²SCAN misplaces such a shell. Spin–orbit coupling is left out, though it is strong in the f shell of Ce.", "Each charge's spin was chosen at a k-point that splits degenerate levels, and in PBEsol unless another came close there, so a higher one may be the true one. Only the nearest neighbours are listed, so longer bonds may be left out. In such a compound of Ta, HSE06's gap may be too wide as well as too narrow, and the levels' depths err with it. The edges' error also passes into the formation energies of charged states, and of those with a shallow or localised carrier.", "The remaining notes are on the crystal's structure and ground state.", "In a wide-gap oxide of Ti, V, Nb, Ta, Mo or W, the gap in r²SCAN is typically 0 to 15% below the measured edge of absorption, by our tests."], "caution": "Some of these results are doubtful; see the notes after them.", "values": {"host_band_gap_eV": 4.94, "stable_charges": [3, 2, 1, 0], "further_charges_may_be_stable": true, "transition_levels": [{"charges": "+3/+2", "above_valence_band_eV": 2.99, "below_conduction_band_eV": 1.95}, {"charges": "+2/+1", "above_valence_band_eV": 4.62, "below_conduction_band_eV": 0.32}, {"charges": "+1/0", "above_valence_band_eV": null, "below_conduction_band_eV": null}], "formation_energy_with_fermi_level_at_valence_band_top_eV": {"+3": -10.15, "+2": -7.16, "+1": -2.54, "0": null}, "formation_energy_with_fermi_level_in_mid_gap_eV": -2.74, "growth_for_these_energies": {"favours_the_defect": "most", "chemical_potentials_from_elements_at_0_K_eV": {"Ce": -3.92, "Li": -1.76}, "in_equilibrium_with": ["solid LiTaO₃ from the Materials Project", "solid CeTa₃O₉ (structure by analogy)", "solid LiTa₄O₈ (structure by analogy)"]}, "unpaired_electrons": {"+3": 0, "+2": 1, "+1": 2}, "capture_of_a_carrier": {"charge_before": 2, "captures": "hole", "zero_phonon_line_eV": 2.99, "relaxation_energy_eV": 0.82, "mean_phonon_energy_meV": 77, "huang_rhys_factor": 10.7, "classical_barrier_to_nonradiative_capture_eV": 1.42, "emission_peak_if_radiative_eV": 2.16, "emission_width_at_300_K_eV": 0.62}}, "structure": {"cell": {"a": 9.429, "b": 11.566, "c": 5.045, "beta": 90.94}, "sites": [["Li", "4e", 0, 0.1572, 0.25], ["Ta", "4e", 0, 0.6692, 0.25], ["Ta", "8f", 0.2406, 0.0868, 0.7463], ["O", "8f", 0.1166, 0.3219, 0.0754], ["O", "8f", 0.1167, 0.1969, 0.6048], ["O", "8f", 0.1325, 0.4365, 0.5817], ["O", "8f", 0.1461, 0.0491, 0.064]], "relaxed_in": "r²SCAN", "starting_structure": "a measured one from the Crystallography Open Database"}, "ground_state": {"method": "r²SCAN", "program": "our DFT code", "energy_above_hull_meV_per_atom": 0, "magnetic_order": "none"}, "notes_on_the_results": {"notes": ["Aligned by the mean electrostatic potential, HSE06's valence-band top lies 0.70 eV below r²SCAN's, and its conduction-band bottom 0.33 eV above r²SCAN's, whose gap is 3.91 eV with the supercell's settings. These values leave out spin–orbit coupling, which narrows the ground state's gap by 0.03 eV. Unless it is said below, a deep level stays put while those edges move, so its depth changes by that edge's shift.", "The level (+1/0) isn't given: a further electron may well be held like the one before it, but this method can't show how deeply. It isn't known whether the defect can turn negative.", "At a charge of +3, it has 6 O at 2.15 to 2.39 Å, where Li had 6 O at 2.09 to 2.38 Å. At a charge of +2, with one unpaired electron and 91% of the atoms' spin on one Ce, it has 6 O at 2.21 to 2.48 Å, where Li had 6 O at 2.09 to 2.38 Å. At a charge of +1, with two unpaired electrons and 48% of the atoms' spin on one Ce, it has 6 O at 2.21 to 2.47 Å, where Li had 6 O at 2.09 to 2.38 Å.", "At a charge of +2 the defect can capture a hole from the valence-band top, which frees 2.99 eV. The atoms then move, by 1.2 amu^½ Å in mass-weighted distance, and give 0.82 eV to phonons, so the emission peaks at 2.16 eV. Of that relaxation, 0.37 eV is the correction for the cell's size, mostly for the ions' polarisation beyond it. The motion and its forces are only those within the cell. By the forces that set off that motion, the phonons' mean energy is 77 meV, and so the Huang–Rhys factor is 11. That makes the band 0.59 eV wide at half its height in the cold, and 0.62 eV at 300 K. The two states' parabolas cross 1.4 eV up, which is the classical barrier to capture without light. Any error in HSE06's gap passes into these energies. Stiff modes rule the phonons' mean energy, so the Huang–Rhys factor is a lower bound. This isn't the light of a transition within Ce's own d or f shells, which wasn't calculated. The hole is taken from its band's edge, though by this method it first traps itself in this crystal, by 0.77 eV, which would lower the zero-phonon line by as much. In our tests in GaN, this method's emission peaks were 0.15 to 0.9 eV too low.", "These numbers aren't settled, and are only for information. With the Fermi level at the valence-band top, the formation energy came out at 2.37 eV or less at a charge of 0. A bound isn't a run's energy, but that of the next charge with a weakly bound carrier added.", "O₂ is taken as no richer than at 1000 K and 1 bar, and all else is at 0 K. With the Fermi level less than 3.58 eV above the valence-band top its energy is below zero, so it would form until it had pushed the Fermi level back.", "The remaining notes are on the crystal's structure and ground state.", "The crystal's relaxation moved far from the starting structure."]}, "run_times": {"this_property": ["Our DFT code, r²SCAN single point (24 atoms, 36 k-points): 11 s on 4 vCPUs (AMD EPYC).", "Our DFT code, HSE06 single point with band energies (24 atoms, 24 k-points, bands at 3 k-points): 90 s on 16 vCPUs (AMD EPYC).", "Our DFT code, r²SCAN single point with band energies (24 atoms, 90 k-points, bands at 4 k-points): 9 s on 16 vCPUs (AMD EPYC).", "Our DFT code, r²SCAN DFPT Γ-point phonons, permittivity and Born charges with their ground state (24 atoms, 36 k-points, further k-points of its own for the field's response): 46 s on 16 vCPUs (AMD EPYC).", "pydefect, finite-size charge corrections, 16 runs: 2 to 4 s each on 4 vCPUs, summing to 40 s.", "Its runs, timed or not, include those on the perfect crystal, and any on an element, but not those behind its hull of competing phases."]}}